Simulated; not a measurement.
{"formula": "Hf2FeCu", "space_group": "Fm-3m", "property": "plasma frequency and Fermi velocity", "method": {"name": "r²SCAN", "program": "The DFT code and BoltzTraP2 26.3.1", "known_error": "In our tests on 28 metals, its plasma frequencies missed the measured ones by 13% in the median and were mostly too high, most of all in the magnets Fe and FeSn, at 1.7 and 2.6 times the measured."}, "notes": ["BoltzTraP2 interpolated the bands from 120 irreducible k-points. The sums over the Fermi surface are at 300 K, without spin–orbit coupling. The plasma frequency is Drude's, unscreened. All electrons are taken to have one mean free path λ, which isn't calculated. Correlations that make electrons heavier are left out.", "These are the figures of the magnetic order that is given, and can change much with that order.", "The remaining notes are on the crystal's structure and ground state.", "r²SCAN puts the magnetic metals Cr, Fe and Co too low in energy beside many of their compounds, so one that has been made can seem unstable, most of all where that element is among its competing phases.", "r²SCAN can give a metal moments that are too large, or that the real one lacks, and can choose the wrong order."], "values": {"plasma_frequency_eV": 4.3, "rms_fermi_velocity_1e5_m_per_s": 4.14, "resistivity_times_mean_free_path_1e-16_ohm_m2": 11.8, "spin_polarisation_of_current_percent": 36}, "structure": {"cell": {"a": 6.382}, "sites": [["Hf", "8c", 0.25, 0.25, 0.25], ["Fe", "4a", 0, 0, 0], ["Cu", "4b", 0.5, 0.5, 0.5]], "relaxed_in": "r²SCAN", "starting_structure": "a calculated one from the Alexandria database"}, "ground_state": {"method": "r²SCAN", "program": "dft", "energy_above_hull_meV_per_atom": 80, "magnetic_order": "ferrimagnetic"}, "notes_on_the_results": {"notes": ["The mean plasma frequency is 3.55 eV for the majority spin and 2.42 eV for the minority spin, which add in squares. In these sums the two spins have 0.33 and 0.34 states per eV and atom, with root-mean-square velocities of 4.86 and 3.28 × 10⁵ m/s. With one relaxation time, the current's spin polarisation is 36%, in favour of the majority spin."]}, "run_times": {"this_property": ["r²SCAN single point with band energies, 2 runs (4 atoms, 15×15×15 k-mesh, spin-polarised): 27 s (bands at 47 k-points) and 29 s (bands at 120 k-points) on 4 vCPUs (AMD EPYC).", "r²SCAN single point with band energies (4 atoms, 15×15×15 k-mesh, bands at 320 k-points, spin-polarised): 17 s on 16 vCPUs (AMD EPYC).", "BoltzTraP2, band interpolation and Boltzmann transport, 2 runs (4 atoms, 7 bands): 9 s (47 irreducible k-points) and 9 s (120 irreducible k-points) on 4 vCPUs (Intel Xeon).", "Together these used 9.5 vCPU-minutes."]}}